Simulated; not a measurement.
{"material": "amorphous SiO₂/largely crystalline HfO₂ with an oxide layer of 50% Lu and 50% Nb", "family": "dipole layers between amorphous silica and largely crystalline hafnia", "design": {"dopant": "Nb", "codopant": "Lu", "share": 50}, "added_cations_1e14_per_cm2": {"Lu": 3.63, "Nb": 3.63}, "method": "Learned potentials made this structure. NEP89 quenched the two films, and PET-MAD relaxed them, and then, with every mass set to 25 u, melted the middle of the stack at 5000 K, held it at 3200 K for 4.5 ps, cooled it to 1400 K in 9 ps and then to 100 K, and relaxed it. r²SCAN at 500 eV (PAW, Γ point, dipole correction) then relaxed it for up to 12 steps, towards 0.12 eV/Å. Atoms tagged 0 stayed where the potentials put them, and those tagged 2 moved as one body. The undoped stacks' and crystalline oxides' values were calculated beforehand in the DFT code, with the same PAW files. A threshold shift is the vacuum step of a blank, which is the same stack with a layer of HfO₂, less this stack's.", "check_against_measurements": "This method missed its check: for six elements, differences between mean shifts were 0.32 V off, where 0.25 was allowed and predicting no change gives 0.44. That supports a large change's direction, and not its size. The other quantities are unchecked. No measured shift was compared for Lu. No measured shift was compared for Nb.", "limits": "There is no silicon channel, gate metal or fixed charge, and the layer was put at the interface by hand. The potentials have no explicit long-range electrostatics. PET-MAD's energies favour large dipoles more than r²SCAN's do, so it probably exaggerates differences between layers. The slab's free faces can set its gap. The melt's height is fixed by an assumed volume for each oxide, which the added thickness mostly repeats.", "note": "This is one small glass. Its step scatters from glass to glass by 0.6 to 1.2 V, depending on the layer, so only the mean of many is a prediction. A state's shares are as the DFT code divides it among the atoms, and another division would give other shares.", "zero_of_the_shifts": "The blank only adds HfO₂ to HfO₂, which should shift nothing, yet its vacuum step lies 0.26 ± 0.05 V from that of the stack with no layer, for an unknown cause. So the zero of these shifts is unsure by about that much, and those from the blank were mostly more negative than the measured ones.", "threshold_shift_of_all_cells_V": {"mean": 0.104, "standard_error": 0.074, "cells": 128, "mean_from_the_stack_with_no_layer": 0.369}, "r2SCAN": {"vacuum_step_hafnia_less_silica_eV": -1.854, "slab_gap_eV": 3.214, "highest_filled_state_shares": {"Si": 0.02, "O": 0.92, "Hf": 0.0, "Lu": 0.06, "Nb": 0.0}, "lowest_empty_state_shares": {"Si": 0.0, "O": 0.32, "Hf": 0.08, "Lu": 0.0, "Nb": 0.6}, "threshold_shift_V": 0.16, "largest_force_left_eV_per_angstrom": 0.074, "dopants": {"Lu": {"effective_coordination_number": 4.77, "oxygen_bond_angstrom": 2.175, "share_of_its_oxygens_on_Si": 0.52, "share_of_its_oxygens_on_Hf": 0.43}, "Nb": {"effective_coordination_number": 4.71, "oxygen_bond_angstrom": 1.923, "share_of_its_oxygens_on_Si": 0.21, "share_of_its_oxygens_on_Hf": 0.68}}, "Si_O_Si_bridges": 39, "oxygens_on_one_Si": 17, "O_O_bonds": 0}, "structure_from_the_learned_potentials": {"cell_angstrom": [10.5, 10.5, 30.0], "elements": "Si O O O O O Si O O O O O Si Si O Si O O O Si O O O Si O Si Si Si O O Si Si O Si Si Si O O O Si Si O Si O O Si O O O O O Si O Si O O O O Si O Si O Si O O O O O O O O O O O O O O O Hf Hf O O O O O Hf Hf Hf Hf O O O O O O O Hf O Hf Hf O Hf O Hf Hf O O O O O Hf O O O O O O Hf O O O Hf O O Hf Hf O Hf O O Hf O Hf Hf O Hf O O O O O O Hf Hf Lu Lu O O O Nb Nb O O Nb O O Lu O O O Nb O O O O O O Lu", "tags": "110111110011111110000100100001110110001000001000001010101010001011100111111222121221212111212211212222212221112112122112121111122212212211122211111111111111111111111111", "positions_angstrom": [[9.538, 1.57, 11.988], [1.762, 3.969, 12.752], [5.498, 1.942, 8.041], [5.371, 7.698, 12.22], [7.934, 1.178, 12.071], [3.554, 7.792, 10.284], [2.482, 6.759, 9.678], [9.629, 7.945, 13.939], [8.62, 5.064, 6.941], [3.021, 6.167, 8.247], [2.743, 0.914, 12.306], [8.546, 5.467, 12.09], [4.912, 8.451, 10.868], [6.676, 1.674, 13.103], [1.089, 6.392, 12.998], [3.267, 0.301, 16.555], [6.244, 5.874, 13.858], [2.45, 4.68, 6.038], [6.457, 4.384, 8.27], [3.416, 8.642, 6.502], [3.221, 0.674, 7.681], [8.225, 6.009, 9.506], [1.993, 8.897, 7.298], [6.089, 3.212, 7.218], [4.863, 0.591, 16.784], [8.752, 9.887, 7.563], [2.376, 6.126, 6.732], [6.188, 8.374, 8.053], [5.011, 3.895, 6.215], [3.813, 1.693, 10.133], [2.238, 5.459, 12.351], [4.133, 0.969, 11.545], [9.232, 0.253, 6.264], [8.35, 6.575, 11.015], [0.607, 3.415, 13.731], [0.744, 7.982, 7.824], [3.233, 3.182, 8.033], [9.786, 8.64, 7.735], [1.08, 7.549, 9.356], [7.53, 5.58, 8.057], [8.826, 3.444, 6.842], [0.48, 1.343, 7.881], [0.002, 1.269, 6.321], [3.533, 9.895, 5.472], [2.186, 5.585, 10.73], [3.462, 3.5, 6.434], [7.404, 2.807, 6.371], [4.726, 8.61, 7.435], [8.807, 0.345, 8.882], [3.287, 2.171, 5.527], [4.295, 7.402, 14.779], [3.953, 1.818, 8.582], [10.196, 0.28, 12.725], [2.821, 0.724, 6.074], [3.728, 5.744, 12.849], [9.991, 2.781, 5.914], [5.314, 1.827, 12.247], [9.069, 2.975, 8.384], [4.928, 6.68, 13.484], [6.768, 6.92, 7.635], [9.789, 1.638, 8.941], [0.836, 6.633, 6.894], [0.694, 7.626, 13.968], [7.237, 9.408, 7.389], [4.717, 10.002, 11.212], [10.127, 1.812, 10.499], [9.848, 2.912, 12.826], [3.229, 7.18, 5.821], [1.272, 0.677, 5.56], [8.349, 8.102, 11.364], [8.58, 10.323, 15.282], [6.036, 8.39, 9.671], [1.255, 7.204, 18.678], [9.009, 5.388, 20.945], [9.046, 1.83, 20.835], [10.092, 5.341, 24.479], [2.034, 5.347, 24.518], [7.603, 3.599, 22.71], [1.674, 0.267, 13.821], [0.886, 0.092, 24.099], [3.747, 8.761, 20.81], [10.129, 3.591, 22.522], [2.036, 8.841, 24.518], [0.983, 8.83, 20.665], [4.836, 5.353, 24.46], [10.217, 0.064, 20.368], [3.467, 8.846, 22.984], [10.353, 3.574, 20.409], [2.451, 5.297, 18.938], [9.55, 8.662, 17.325], [4.838, 1.852, 24.462], [2.876, 9.276, 17.125], [10.128, 7.093, 22.522], [4.877, 7.098, 22.502], [1.006, 5.306, 20.447], [3.74, 7.089, 18.687], [8.72, 5.349, 23.006], [0.993, 7.179, 15.571], [8.719, 1.849, 23.006], [0.887, 7.094, 24.101], [7.605, 7.101, 22.711], [6.128, 0.101, 24.094], [4.836, 8.85, 24.458], [2.399, 8.902, 19.167], [0.888, 3.593, 24.101], [2.348, 0.093, 22.701], [4.876, 3.596, 22.506], [2.598, 5.067, 16.944], [1.104, 0.099, 18.857], [1.073, 1.817, 20.662], [6.129, 3.6, 24.093], [10.071, 1.953, 16.979], [6.254, 9.092, 20.063], [7.276, 5.351, 24.523], [3.7, 1.878, 20.908], [2.351, 3.596, 22.704], [10.092, 8.849, 24.478], [7.872, 8.612, 18.786], [1.258, 2.246, 14.656], [2.038, 1.842, 24.518], [3.246, 0.269, 14.964], [6.129, 7.101, 24.091], [3.744, 5.41, 20.697], [3.62, 0.203, 19.104], [5.083, 7.087, 20.279], [7.643, 5.306, 19.392], [10.486, 4.33, 14.907], [3.468, 1.846, 22.986], [7.279, 1.852, 24.528], [7.601, 0.102, 22.712], [5.103, 3.605, 20.364], [7.276, 8.852, 24.524], [3.467, 5.348, 22.986], [5.064, 0.113, 20.481], [2.348, 7.096, 22.699], [8.719, 8.852, 23.005], [8.958, 8.752, 20.69], [2.462, 1.636, 17.19], [1.204, 3.341, 18.729], [4.876, 0.099, 22.505], [10.096, 1.843, 24.475], [10.127, 0.089, 22.519], [10.426, 7.072, 20.382], [0.959, 3.354, 16.591], [7.789, 2.068, 18.881], [8.494, 9.439, 13.125], [3.596, 3.454, 19.03], [7.125, 2.957, 13.901], [6.566, 6.955, 18.832], [9.945, 6.707, 16.796], [9.788, 0.058, 16.678], [1.654, 8.818, 13.529], [0.098, 5.104, 17.371], [2.434, 1.816, 19.288], [6.406, 3.826, 18.811], [6.492, 0.283, 14.009], [7.994, 4.875, 14.05], [8.826, 0.091, 18.79], [8.524, 6.125, 15.902], [6.868, 9.292, 17.139], [6.554, 0.242, 16.033], [6.182, 1.729, 20.275], [7.339, 1.619, 16.843], [9.071, 6.8, 18.785], [8.988, 3.772, 18.996], [6.231, 5.374, 20.824], [0.724, 10.256, 15.696], [3.073, 7.166, 16.376]]}, "structure_after_r2SCAN": {"cell_angstrom": [10.5, 10.5, 30.0], "elements": "Si O O O O O Si O O O O O Si Si O Si O O O Si O O O Si O Si Si Si O O Si Si O Si Si Si O O O Si Si O Si O O Si O O O O O Si O Si O O O O Si O Si O Si O O O O O O O O O O O O O O O Hf Hf O O O O O Hf Hf Hf Hf O O O O O O O Hf O Hf Hf O Hf O Hf Hf O O O O O Hf O O O O O O Hf O O O Hf O O Hf Hf O Hf O O Hf O Hf Hf O Hf O O O O O O Hf Hf Lu Lu O O O Nb Nb O O Nb O O Lu O O O Nb O O O O O O Lu", "tags": "110111110011111110000100100001110110001000001000001010101010001011100111111222121221212111212211212222212221112112122112121111122212212211122211111111111111111111111111", "positions_angstrom": [[9.681, 1.428, 11.959], [1.904, 3.752, 12.599], [5.498, 1.942, 8.041], [5.458, 7.525, 12.136], [8.088, 1.019, 12.017], [3.559, 7.749, 10.302], [2.484, 6.737, 9.67], [9.861, 7.76, 13.887], [8.62, 5.064, 6.941], [3.021, 6.167, 8.247], [2.85, 0.893, 12.293], [8.85, 5.286, 12.005], [4.945, 8.366, 10.862], [6.834, 1.484, 13.052], [1.327, 6.18, 12.979], [3.503, 0.003, 16.441], [6.464, 5.638, 13.61], [2.45, 4.68, 6.038], [6.457, 4.384, 8.27], [3.416, 8.642, 6.502], [3.221, 0.674, 7.681], [8.259, 5.944, 9.492], [1.993, 8.897, 7.298], [6.089, 3.212, 7.218], [5.096, 0.283, 16.683], [8.752, 9.887, 7.563], [2.376, 6.126, 6.732], [6.188, 8.374, 8.053], [5.011, 3.895, 6.215], [3.912, 1.63, 10.132], [2.402, 5.246, 12.234], [4.241, 0.896, 11.532], [9.232, 0.253, 6.264], [8.512, 6.422, 10.997], [0.805, 3.234, 13.65], [0.744, 7.982, 7.824], [3.233, 3.182, 8.033], [9.786, 8.64, 7.735], [1.083, 7.535, 9.361], [7.53, 5.58, 8.057], [8.826, 3.444, 6.842], [0.48, 1.343, 7.881], [0.002, 1.269, 6.321], [3.533, 9.895, 5.472], [2.233, 5.486, 10.642], [3.462, 3.5, 6.434], [7.404, 2.807, 6.371], [4.726, 8.61, 7.435], [8.807, 0.345, 8.882], [3.287, 2.171, 5.527], [4.489, 7.058, 14.657], [3.953, 1.818, 8.582], [10.378, 0.134, 12.654], [2.821, 0.724, 6.074], [3.93, 5.452, 12.67], [9.991, 2.781, 5.914], [5.467, 1.702, 12.225], [9.069, 2.975, 8.384], [5.105, 6.409, 13.317], [6.768, 6.92, 7.635], [9.789, 1.638, 8.941], [0.836, 6.633, 6.894], [0.926, 7.437, 13.898], [7.237, 9.408, 7.389], [4.755, 9.894, 11.281], [10.222, 1.772, 10.479], [9.969, 2.741, 12.855], [3.229, 7.18, 5.821], [1.272, 0.677, 5.56], [8.467, 7.937, 11.375], [8.802, 10.091, 15.211], [6.054, 8.383, 9.663], [1.481, 6.901, 18.567], [9.218, 5.088, 20.8], [9.261, 1.526, 20.704], [10.309, 5.025, 24.336], [2.252, 5.031, 24.375], [7.82, 3.283, 22.567], [1.855, 0.078, 13.756], [1.104, -0.224, 23.956], [3.963, 8.444, 20.665], [10.346, 3.275, 22.378], [2.253, 8.525, 24.375], [1.2, 8.533, 20.537], [5.053, 5.037, 24.317], [10.436, -0.247, 20.231], [3.684, 8.53, 22.841], [10.566, 3.274, 20.271], [2.651, 4.986, 18.839], [9.786, 8.376, 17.217], [5.055, 1.536, 24.319], [3.114, 8.974, 16.994], [10.346, 6.777, 22.379], [5.094, 6.782, 22.358], [1.216, 5.006, 20.334], [3.97, 6.76, 18.54], [8.937, 5.033, 22.863], [1.232, 6.964, 15.488], [8.936, 1.533, 22.863], [1.104, 6.778, 23.958], [7.822, 6.785, 22.568], [6.345, -0.215, 23.95], [5.053, 8.534, 24.315], [2.604, 8.602, 19.035], [1.105, 3.277, 23.958], [2.566, -0.223, 22.557], [5.094, 3.28, 22.362], [2.782, 4.732, 16.826], [1.3, -0.222, 18.7], [1.282, 1.499, 20.51], [6.346, 3.284, 23.95], [10.309, 1.703, 16.892], [6.468, 8.786, 19.923], [7.493, 5.035, 24.38], [3.905, 1.569, 20.764], [2.568, 3.28, 22.56], [10.309, 8.533, 24.335], [8.088, 8.311, 18.641], [1.465, 2.07, 14.581], [2.255, 1.526, 24.375], [3.464, 0.028, 14.85], [6.346, 6.785, 23.947], [3.954, 5.098, 20.562], [3.826, -0.109, 18.977], [5.303, 6.785, 20.128], [7.855, 5.007, 19.244], [10.734, 4.179, 14.828], [3.685, 1.53, 22.843], [7.496, 1.536, 24.385], [7.818, -0.214, 22.569], [5.321, 3.298, 20.219], [7.493, 8.536, 24.381], [3.684, 5.032, 22.843], [5.279, -0.202, 20.341], [2.565, 6.78, 22.556], [8.936, 8.536, 22.861], [9.175, 8.443, 20.555], [2.702, 1.331, 17.093], [1.432, 3.073, 18.621], [5.093, -0.217, 22.362], [10.313, 1.527, 24.331], [10.344, -0.227, 22.376], [10.638, 6.774, 20.244], [1.188, 3.158, 16.484], [8.002, 1.77, 18.788], [8.699, 9.267, 13.087], [3.821, 3.146, 18.888], [7.298, 2.734, 13.895], [6.782, 6.657, 18.698], [10.15, 6.453, 16.658], [10.023, -0.173, 16.618], [1.857, 8.637, 13.414], [0.297, 4.863, 17.297], [2.655, 1.516, 19.149], [6.617, 3.518, 18.681], [6.682, 0.067, 13.923], [8.217, 4.646, 13.946], [9.042, -0.205, 18.67], [8.691, 5.88, 15.805], [7.109, 8.994, 17.001], [6.792, -0.022, 15.932], [6.385, 1.42, 20.158], [7.578, 1.344, 16.752], [9.286, 6.511, 18.648], [9.211, 3.474, 18.862], [6.444, 5.069, 20.68], [0.955, 10.024, 15.625], [3.302, 6.842, 16.278]]}, "run_times": ["melt and quench of 2 cells with the learned potential PET-MAD, 64 runs (168 atoms): 2,389 to 7,216 s each on 4 vCPUs (AMD EPYC, Intel Xeon).", "r²SCAN relaxation, 128 runs (168 atoms): 129 to 948 s each on 16 vCPUs (AMD EPYC, Intel Xeon).", "HSE06 single point, 4 runs (168 atoms): 418 to 875 s each on 16 vCPUs (AMD EPYC, Intel Xeon)."]}